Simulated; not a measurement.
{"formula": "CuIrS2", "space_group": "R-3m", "property": "lattice thermal conductivity", "of": {"temperature_K": 300}, "method": {"name": "harmonic phonons by finite displacements in r²SCAN", "program": "Our DFT code for the forces and phonopy 4.13 for the interpolation, with our own scripts for the force constants and sums", "known_error": "In our tests of r²SCAN, 11 of 136 crystals with a measured structure had an imaginary mode, and in 7 crystals whose lowest mode was at 20i to 73i cm⁻¹, VASP's lay within 9 cm⁻¹ of it."}, "notes": ["Wavevectors q are in the reciprocal axes of the conventional cell.", "The values leave out spin–orbit coupling.", "The remaining notes are on the crystal's structure and ground state.", "r²SCAN puts Cu's and Ag's filled d levels too high, so such a compound's gap is typically 0.6 to 1.1 eV too narrow, and can close."], "structure": {"cell": {"a": 3.587, "c": 19.809}, "sites": [["Cu", "3a", 0, 0, 0], ["Ir", "3b", 0, 0, 0.5], ["S", "6c", 0, 0, 0.1079]], "relaxed_in": "r²SCAN", "starting_structure": "a calculated one from the Alexandria database"}, "values": {"conductivity_W_per_m_K": null}, "ground_state": {"method": "r²SCAN", "program": "our DFT code", "energy_above_hull_meV_per_atom": 51, "magnetic_order": "none"}, "notes_on_the_results": {"notes": ["No conductivity was calculated, since the Boltzmann equation needs every phonon to be real.", "There are imaginary modes at 1 of the 8 wavevectors that were calculated. The lowest calculated mode is 17i cm⁻¹ at q = (0, 1/2, 1). It has 89% of its kinetic energy on Cu, and moves the atoms mostly perpendicular to c. Cu moves furthest. So the crystal would probably distort at 0 K, unless zero-point motion prevents it. Heat can make such a structure stable, which harmonic phonons can't show."]}, "run_times": {"this_property": ["Our DFT code, r²SCAN single point, 19 runs: from 12 s (4 atoms, 512 k-points) to 43 s (8 atoms, 256 k-points) on 4 vCPUs, summing to 9.1 min.", "Our DFT code, r²SCAN single point, 15 runs (16 atoms, 128 k-points): 15 to 23 s each on 16 vCPUs (AMD EPYC), summing to 4.8 min.", "Our DFT code, r²SCAN DFPT permittivity and Born charges with their ground state (4 atoms, 432 k-points, further k-points of its own for the field's response): 28 s on 4 vCPUs (AMD EPYC).", "phonopy, phonon spectrum and thermal properties from given force constants (4 atoms): 2 s on 4 vCPUs (AMD EPYC).", "phonopy, phonon density of states from given force constants (4 atoms): 2 s on 4 vCPUs (AMD EPYC).", "Together these used 1.9 vCPU-hours."]}}